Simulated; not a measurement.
{"formula": "CsAsP2Se7", "space_group": "C2", "property": "refractive index and optical absorption", "method": {"name": "r²SCAN+rVV10 by independent particles, moved to HSE06's gap, without excitons, local fields, phonons or spin–orbit coupling", "program": "dft", "known_error": "In our tests on 54 crystals with direct gaps over 1.2 eV, it missed the refractive index measured below the gap by 3% on average, while Abbe numbers were about a quarter too high, and absorption near the edge was often only half the measured."}, "notes": ["The onsets share the error of HSE06's gap. In our tests on 150 semiconductors to which it gave 1 to 4 eV, HSE06 missed the measured gap by 0.3 eV on average, and was up to about 1 eV too narrow in ionic ones.", "The remaining notes are on the crystal's structure and ground state.", "The gap in r²SCAN+rVV10 is typically 20 to 30% too narrow, by our tests."], "structure": {"cell": {"a": 9.218, "b": 10.215, "c": 6.884, "beta": 98.53}, "sites": [["Cs", "2a", 0, 0, 0], ["As", "2b", 0, 0.5973, 0.5], ["P", "4c", 0.1963, 0.2436, 0.5844], ["Se", "2b", 0, 0.105, 0.5], ["Se", "4c", 0.1342, 0.4112, 0.7478], ["Se", "4c", 0.1581, 0.6225, 0.2068], ["Se", "4c", 0.1967, 0.7722, 0.6754]], "relaxed_in": "r²SCAN+rVV10", "starting_structure": "a calculated one from the Open Quantum Materials Database"}, "values": {"refractive_index_at_long_wavelengths": 2.75, "electronic_permittivity": 7.57, "refractive_index_at_589_nm": 3.19, "refractive_index_at_589_nm_by_polarisation": {"perpendicular to the ab plane": 2.86, "along b": 3.29, "along a": 3.4}, "birefringence_at_long_wavelengths": 0.266, "birefringence_at_589_nm": 0.538, "abbe_number": null, "onset_of_direct_absorption_at_1_per_μm_eV": 2.37, "onset_above_band_gap_eV": 0.37, "onset_of_direct_absorption_at_10_per_μm_eV": 2.52, "direct_absorption_at_589_nm_per_μm": 0, "efficiency_of_an_ideal_solar_cell_0.5_μm_thick_by_direct_absorption_percent": 12.7}, "ground_state": {"method": "r²SCAN+rVV10", "program": "dft", "energy_above_hull_meV_per_atom": 4, "magnetic_order": "none"}, "notes_on_the_results": {"notes": ["Every transition is moved up by 0.55 eV, which makes the least direct gap 2.30 eV, as in HSE06. The band gap in HSE06 is 1.99 eV, and without phonons nothing is absorbed between the two.", "The transition across r²SCAN+rVV10's least direct gap, at Γ, is weak: its Kane energy 2|p|²/m is 0.13 eV, as a mean over polarisations. The first transition at that point whose mean Kane energy is 1 eV or more lies 0.97 eV higher.", "Some polarisation reaches 1 per μm at 2.33 eV, and at 2.42 eV all of them do, a spread of 0.09 eV. The first polarisation lies at 21° from a and the last at 8° from c, 86° apart.", "Up to 9 eV, the mean ε₂, smoothed by 0.1 eV, has peaks of 11 at 3.3 eV, 6.7 at 5.4 eV and 5.9 at 7.5 eV.", "The mean index rises by 0.5382 from 656 to 486 nm, for an Abbe number of 4.1, which doesn't count, since the crystal absorbs at or near those wavelengths.", "Sunlight (AM1.5G) offers 14.7 mA/cm² above the band gap of 1.99 eV, of which a film 500 nm thick on a mirror, with no reflection at its front, absorbs 8.2 by direct transitions. With only the radiative loss of a perfect absorber with that gap, a film's efficiency would be 12.7%. With so indirect a gap a real film also absorbs with a phonon's help, as silicon does, and could be far more efficient."]}, "run_times": {"this_property": ["HSE06 single point with band energies (11 atoms, 45 k-points, bands at 8 k-points): 58 s on 16 vCPUs (Intel Xeon).", "r²SCAN+rVV10 single point with independent-particle optics (11 atoms, 48 k-points, 130 bands, k·p interpolation between the k-points): 90 s on 4 vCPUs (Intel Xeon).", "r²SCAN+rVV10 single point with independent-particle optics (11 atoms, 48 k-points, 1 k-point for the optics, 21 empty bands): 61 s on 4 vCPUs (Intel Xeon).", "Together these used 26 vCPU-minutes."]}}